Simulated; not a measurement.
{"formula": "Ca2NiC2", "space_group": "C2/c", "property": "plasma frequency and Fermi velocity", "method": {"name": "r²SCAN", "program": "The DFT code and BoltzTraP2 26.3.1", "known_error": "In our tests on 28 metals, its plasma frequencies missed the measured ones by 13% in the median and were mostly too high, most of all in the magnets Fe and FeSn, at 1.7 and 2.6 times the measured."}, "notes": ["BoltzTraP2 interpolated the bands from 7352 irreducible k-points. The sums over the Fermi surface are at 300 K, without spin–orbit coupling. The plasma frequency is Drude's, unscreened. All electrons are taken to have one mean free path λ, which isn't calculated. Correlations that make electrons heavier are left out."], "values": {"plasma_frequency_eV": 2.98, "rms_fermi_velocity_1e5_m_per_s": 3.39, "resistivity_times_mean_free_path_1e-16_ohm_m2": 22.4, "lowest_plasma_frequency_eV": 1.65, "highest_plasma_frequency_eV": 4.56, "resistivity_times_mean_free_path_along_best_axis_1e-16_ohm_m2": 10.3, "resistivity_times_mean_free_path_along_worst_axis_1e-16_ohm_m2": 63.5}, "structure": {"cell": {"a": 12.393, "b": 4.494, "c": 7.703, "beta": 127.25}, "sites": [["Ca", "8f", 0.1336, 0.229, 0.2151], ["Ni", "4e", 0, 0.7187, 0.25], ["C", "8f", 0.1832, 0.2686, 0.9311]], "relaxed_in": "r²SCAN", "starting_structure": "a calculated one from the Alexandria database"}, "ground_state": {"method": "r²SCAN", "program": "dft", "energy_above_hull_meV_per_atom": 58, "magnetic_order": "none"}, "notes_on_the_results": {"notes": ["The plasma frequency is 4.56 eV at 3° from the normal to the bc plane, 1.78 at 3° from c and 1.65 along b, with a root mean square of 2.98. On their own k-mesh, these sums have 0.51 states per eV and atom at the Fermi level.", "The resistivity times λ is 10.3 × 10⁻¹⁶ Ω m² at 3° from the normal to the bc plane, 48.6 at 3° from c and 63.5 along b, with a harmonic mean of 22.4."]}, "run_times": {"this_property": ["r²SCAN single point with band energies, 13 runs (10 atoms, 288 k-points): from 9 s (bands at 119 k-points) to 36 s (bands at 1,838 k-points) on 16 vCPUs (AMD EPYC), summing to 5.0 min.", "BoltzTraP2, band interpolation and Boltzmann transport, 4 runs (10 atoms, 4 bands): from 2 s (119 irreducible k-points) to 26 s (2,528 irreducible k-points) on 4 vCPUs (Intel Xeon), summing to 36 s.", "BoltzTraP2, band interpolation and Boltzmann transport (10 atoms, 4 bands, 7,352 irreducible k-points): 2.3 min on 32 vCPUs (Intel Xeon).", "Together these used 2.6 vCPU-hours."]}}